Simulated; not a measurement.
{"formula": "Tl2ZrI2Cl4", "space_group": "C2/m", "property": "spin–orbit splittings at the band edges", "method": {"name": "r²SCAN with spin–orbit coupling", "program": "dft", "known_error": "In our tests on 11 semiconductors with no atom heavier than tellurium, r²SCAN's split-off energies were typically 5% under the measured ones (in Carrier and Wei, arXiv:cond-mat/0403409), while its gaps are usually too narrow, and its spin splittings have had only one test against measurement (Sakano et al., arXiv:1205.3005)."}, "notes": ["The bands, and so the gap, were made self-consistent with spin–orbit coupling, with no atom moved.", "The crystal has an inversion, which with time reversal keeps every level twofold, so no band's spins are split.", "Coordinates of k are in the reciprocal axes of the conventional cell.", "The remaining notes are on the crystal's structure and ground state.", "The gap of a halide in r²SCAN+rVV10 is typically 25 to 35% too narrow, by our tests.", "With spin–orbit coupling a gap in r²SCAN+rVV10 is usually too narrow, so it needn't be nearer the real one than the gap without."], "values": {"r²SCAN_gap_without_the_coupling_eV": 2.66, "r²SCAN_gap_with_the_coupling_eV": 2.49, "valence_top_at": "zone-boundary point k = (1, 0, −0.5)", "conduction_bottom_at": "Γ", "valence_spin_splitting_meV": 0, "valence_spin_splitting_coefficient_α_eV_Å": 0, "conduction_spin_splitting_meV": 0, "conduction_spin_splitting_coefficient_α_eV_Å": 0}, "structure": {"cell": {"a": 13.328, "b": 7.09, "c": 7.229, "beta": 123.53}, "sites": [["Tl", "4i", 0.2483, 0, 0.8036], ["Zr", "2a", 0, 0, 0], ["I", "4i", 0.2569, 0, 0.3258], ["Cl", "8j", 0.0285, 0.2434, 0.7913]], "relaxed_in": "r²SCAN+rVV10", "starting_structure": "a calculated one from the Alexandria database"}, "ground_state": {"method": "r²SCAN+rVV10", "program": "dft", "energy_above_hull_meV_per_atom": 10, "magnetic_order": "none"}, "notes_on_the_results": {"notes": ["Without the coupling, the conduction edge at Γ has three levels within 271 meV. With it, the second pair of levels there lies 35 meV higher than the first, and the third 284 meV higher. The closest fit to one threefold level has a split-off energy of 47 meV. That doesn't count as a value, since unrelated levels can fit so small an energy by chance.", "Without the coupling, the valence edge isn't a threefold level that lies clear of the other bands, so it gets no split-off energy."]}, "run_times": {"this_property": ["r²SCAN single point, 2 runs (9 atoms): 13 s (32 k-points) and 25 s (135 k-points) on 4 vCPUs (Intel Xeon).", "r²SCAN single point with band energies (9 atoms, 32 k-points, bands at 89 k-points): 6 s on 16 vCPUs (AMD EPYC).", "r²SCAN single point with band energies, 2 runs (9 atoms, 32 k-points): 22 s (bands at 34 k-points) and 23 s (bands at 46 k-points) on 4 vCPUs (Intel Xeon).", "r²SCAN+SOC single point with band energies (9 atoms, 32 k-points, with a search for the band edges over many further k-points): 7 s on 16 vCPUs (AMD EPYC).", "Together these used 9.0 vCPU-minutes."]}}